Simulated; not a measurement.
{"formula": "HgAu2Te2", "space_group": "C2/m", "property": "refractive index and optical absorption", "method": {"name": "r²SCAN+rVV10 by independent particles, moved to HSE06's gap, without excitons, local fields, phonons or spin–orbit coupling", "program": "dft", "known_error": "In our tests on 54 crystals with direct gaps over 1.2 eV, it missed the refractive index measured below the gap by 3% on average, while Abbe numbers were about a quarter too high, and absorption near the edge was often only half the measured."}, "notes": ["If p, d or f levels of Hg, Au and Te form a band edge, spin–orbit coupling mixes them, which can shrink the spread between polarisations.", "Coordinates of k are in the reciprocal axes of the conventional cell.", "The remaining notes are on the crystal's structure and ground state.", "Without spin–orbit coupling, a narrow gap in r²SCAN+rVV10 of a compound of Sb, Te, Hg or Tl can be too wide as well as too narrow."], "caution": "Some of these results are doubtful; see the notes after them.", "values": {"refractive_index_at_long_wavelengths": 3.86, "electronic_permittivity": 15.3, "refractive_index_at_589_nm": 4.51, "refractive_index_at_589_nm_by_polarisation": {"at 8° from a": 4.8, "along b": 4.35, "nearly perpendicular to the ab plane": 4.37}, "birefringence_at_long_wavelengths": 1.447, "birefringence_at_589_nm": 0.449, "abbe_number": null, "onset_of_direct_absorption_at_1_per_μm_eV": 1.01, "onset_above_band_gap_eV": 0.56, "onset_of_direct_absorption_at_10_per_μm_eV": 1.39, "direct_absorption_at_589_nm_per_μm": 24, "efficiency_of_an_ideal_solar_cell_0.5_μm_thick_by_direct_absorption_percent": 8.1}, "structure": {"cell": {"a": 8.704, "b": 7.736, "c": 4.703, "beta": 114.1}, "sites": [["Hg", "2a", 0, 0, 0], ["Au", "4f", 0.25, 0.25, 0.5], ["Te", "4i", 0.2878, 0, 0.8951]], "relaxed_in": "r²SCAN+rVV10", "starting_structure": "a calculated one from the Alexandria database"}, "ground_state": {"method": "r²SCAN+rVV10", "program": "dft", "energy_above_hull_meV_per_atom": 69, "magnetic_order": "none"}, "notes_on_the_results": {"notes": ["Every transition is moved up by 0.41 eV, which makes the least direct gap 1.01 eV, as in HSE06. The band gap in HSE06 is 0.44 eV, and without phonons nothing is absorbed between the two.", "The transition across r²SCAN+rVV10's least direct gap, at the zone-boundary point k = (0, 0, 0.5), is allowed: its Kane energy 2|p|²/m is 6.71 eV, as a mean over polarisations.", "Some polarisation reaches 1 per μm at 1.01 eV, and at 1.86 eV all of them do, a spread of 0.85 eV. The first polarisation lies at 12° from a and the last perpendicular to the ab plane, 80° apart.", "Up to 8 eV, the mean ε₂, smoothed by 0.1 eV, has a peak of 17 at 2.7 eV.", "Light of 589 nm lies above the direct gap, so the index there is the real part of a complex one, which we haven't tested and which can change fast with the wavelength. The mean index rises by 0.1330 from 656 to 486 nm, for an Abbe number of 26.4, which doesn't count, since the crystal absorbs at or near those wavelengths.", "The mean indices, the absorption, its onsets and the efficiency are from n and k averaged over the three principal polarisations, whose permittivities are the eigenvalues of the complex tensor. The electronic permittivity is the mean of those eigenvalues in the static limit, and so needn't be the mean index squared. At 589 nm the three polarisations have indices of 4.35, 4.36 and 4.81, and coefficients 4πk/λ of 7.2, 7.3 and 57 per μm. The principal polarisations aren't all linear here, so their indices differ from those of linear ones, which give the birefringence. The onsets that are given for single polarisations are for linear ones, which needn't be these. Where the polarisations differ much, a real film or powder can be far from their mean, depending on its grains' size and orientation.", "Sunlight (AM1.5G) offers 66.8 mA/cm² above the band gap of 0.44 eV, of which a film 500 nm thick on a mirror, with no reflection at its front, absorbs 47.4 by direct transitions. With only the radiative loss of a perfect absorber with that gap, a film's efficiency would be 8.1%. With so indirect a gap a real film also absorbs with a phonon's help, as silicon does, and could be far more efficient.", "The onsets share the error of HSE06's gap. In our tests on 27 semiconductors to which it gave under 1 eV, HSE06 missed the measured gap by 0.2 eV on average.", "The remaining notes are on the crystal's structure and ground state.", "The crystal's relaxation moved far from the starting structure.", "The crystal's strongest bonds, judged by their lengths, formed layers before its relaxation, and now form a three-dimensional network."]}, "run_times": {"this_property": ["HSE06 single point with band energies (5 atoms, 126 k-points, bands at 3 k-points): 39 s on 16 vCPUs (Intel Xeon).", "r²SCAN+rVV10 single point with independent-particle optics (5 atoms, 245 k-points, 72 bands, k·p interpolation between the k-points): 59 s on 4 vCPUs (Intel Xeon).", "r²SCAN+rVV10 single point with independent-particle optics (5 atoms, 245 k-points, 1 k-point for the optics, 9 empty bands): 27 s on 4 vCPUs (Intel Xeon).", "Together these used 16 vCPU-minutes."]}}